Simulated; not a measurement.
{"kind": "a ferroelectric domain wall's energy and its barrier to moving", "material": "ZnO", "phase": "wurtzite (P6₃mc), whose non-polar parent has flat hexagonal layers. That phase is assumed, and needn't be the stable one, nor switch in practice", "condition": "a bulk crystal strained across its polar axis, by +4% in both directions, with c relaxed, as in a film", "wall": "180° wall on (11-20), the armchair inversion boundary", "method": "Plane-wave PAW DFT at 0 K, with no applied field and no zero-point energy, in our DFT code, whose builds are named with the runs below. The main method is r²SCAN+rVV10, on whose forces the structures were relaxed. The periodic cell has 60 sites and two walls, and is 25 Å long. Its first two vectors are the single domain's, and its third was free, under that domain's own stress, so that the energies are enthalpies. The two domains were joined at a plane and relaxed, from 3 starts. The learned potential PET-MAD then relaxed 15 shaken or shifted copies of one wall, and DFT tried 1 of the other forms that it found. The step is a climbing elastic band of 7 images, on which one wall moves by 1.68 Å to its next like place, everywhere at once. PET-MAD relaxed 4 starting paths, and DFT 1 of them, with steps that the potential proposed. All that was done again in r²SCAN and PBEsol, each from its own relaxed crystal. The values in LDA and HSE06 are single points on the main method's structures, stretched to each one's own lattice, which tend to agree better than separate relaxations would. Our DFT code's energies are on a 4×4×1 k-mesh through Γ, where the relaxations had it shifted, at a cutoff of 540 eV (510 in HSE06). Its search for lower electronic states was on for each of those points, which were closed shells, without spin. A real wall moves far more easily, by small nuclei and with the help of heat.", "numerical_checks": "In a few early wurtzites and PbTiO₃, VASP's wall energies and barriers on the same structures lay within 3% of these. In 19 walls a search three times as wide changed no energy by over 0.1%, and lowered no barrier by over 3.4 mJ/m² (7%). In short cells of 17 wurtzites and PbTiO₃ the RPA's wall energies lay 3 to 14% over r²SCAN's, and its barriers within 9%. In AgI, CuI and CuBr its energies were 25 to 290% higher, and its barriers up to 41%. In nine fluorites its energies lay within 3%, but for the Pbca wall's, which were about 10 mJ/m² (35 to 71%) lower, and its barriers were up to 54% higher. In longer cells GaN's values moved by under 1%, and the energy and barrier of PbTiO₃'s 90° wall by 1.5 and 11%.", "series": ["The 180° wall on (11-20), the armchair inversion boundary, in bulk ZnO that is strained across its polar axis, changing the biaxial strain"], "lab_check": "No measured barrier or binding energy was found, nor any directly measured wall energy, so those are unchecked. The main method met five of six marks on walls' structure and gap, which were set beforehand. At GaN's (10-10) wall one domain's Ga layers lie 7.5 pm along c from the other's N layers, against a measured 8 ± 1 (7% less), and the wall expands by 4.7 pm, against 0 ± 4, which is the miss (1.7% of the planes' spacing; Labat et al., doi:10.1021/acsnano.5b03857). That plane is lower than (11-20), as is seen. The gap there is unchanged within 0.4%, where luminescence suggests a fall of 0.55% (arXiv:1607.04036). That met its mark only barely, so small changes of a gap shouldn't be trusted. In GaN with 31% Sc, the steps between facing columns are 2% larger for the metals, and 15% smaller for N, than those imaged in a film that its authors modelled at that share (arXiv:2312.08645).", "wall_energy_mJ_per_m2": {"r²SCAN+rVV10": 148.6, "r²SCAN": 139.1, "PBEsol": 135.8, "LDA": 155.6, "HSE06": 128.3}, "barrier_to_one_step_mJ_per_m2": {"r²SCAN+rVV10": 64.7, "r²SCAN": 68.4, "PBEsol": 69.2, "LDA": 74.1, "HSE06": 72.8}, "agreement": "The methods agree on the sign of the wall's energy, and span 18% of the largest value. The methods agree on the sign of the barrier, and span 13% of the largest value.", "frame": "The wall lies in the xy plane, with the domain A above it and B below, and a step moves it upwards, so that B grows. From the non-polar parent, A's cations are shifted against its anions towards +x, and B's towards −x, and at a 90° wall both towards +z as well. A row is a line of atoms along x.", "in_r²SCAN+rVV10": {"single_domain": {"lattice_Å": {"a": 3.355, "c": 4.947}, "tensile_stress_GPa": {"a": 7.7, "c": 0.0}, "change_of_polarisation_as_the_wall_passes_by_Berry_phases_µC_per_cm2": 133.6}, "expansion_across_the_wall_pm": 5, "offset_of_A's_cation_lattice_from_B's_along_x_and_y_pm": [54, 0], "rows_across_the_wall": {"columns": "element, height above the wall (Å), shift along x (Å) from the middle of its three anions in the basal plane and the two along c", "rows": ["Zn -5.9 -0.474", "Zn -5.9 -0.474", "Zn -4.2 -0.475", "Zn -4.2 -0.475", "Zn -2.5 -0.466", "Zn -2.5 -0.466", "Zn -0.8 -0.343", "Zn -0.8 -0.343", "Zn 0.8 0.343", "Zn 0.8 0.343", "Zn 2.5 0.466", "Zn 2.5 0.466", "Zn 4.2 0.475", "Zn 4.2 0.475", "Zn 5.9 0.474", "Zn 5.9 0.474"]}, "bonds_and_charges": {"about": "An ion's neighbours are the counter-ions within 1.27 times the mean of its three shortest bonds.", "in_a_domain": {"Zn": {"ions_by_number_of_neighbours": {"4": 2}, "shortest_mean_longest_bond_Å": [1.994, 1.996, 2.0], "least_and_most_Bader_charge": [1.29, 1.29]}, "O": {"least_and_most_Bader_charge": [-1.29, -1.29]}}, "within_2.9_Å_of_the_wall": {"Zn": {"ions_by_number_of_neighbours": {"4": 8}, "shortest_mean_longest_bond_Å": [1.97, 1.998, 2.062], "least_and_most_Bader_charge": [1.29, 1.29]}, "O": {"least_and_most_Bader_charge": [-1.3, -1.29]}}, "the_same_at_the_top_of_the_step": {"Zn": {"ions_by_number_of_neighbours": {"4": 6}, "shortest_mean_longest_bond_Å": [1.962, 2.011, 2.312], "least_and_most_Bader_charge": [1.29, 1.29]}, "O": {"least_and_most_Bader_charge": [-1.3, -1.29]}}}, "step": {"wall's_area_in_the_cell_Å2": 28.7, "images'_energies_meV": [0, 38, 94, 116, 115, 116, 96, 39, 0], "share_of_the_step's_dipole_by_formal_charges": [0.0, 0.13, 0.26, 0.41, 0.5, 0.6, 0.73, 0.87, 1.0], "furthest_move": "Zn, by 0.46 Å", "order": "The cell's 2 moving rows go one after another.", "field_that_would_tilt_every_image_below_the_start_to_first_order_MV_per_cm": 8.9}}, "in_r²SCAN": {"lattice_Å": {"a": 3.365, "c": 4.975}, "tensile_stress_GPa": {"a": 7.9, "c": 0.0}, "change_of_polarisation_as_the_wall_passes_by_Berry_phases_µC_per_cm2": 135.1}, "in_PBEsol": {"lattice_Å": {"a": 3.359, "c": 4.982}, "tensile_stress_GPa": {"a": 7.7, "c": 0.0}, "change_of_polarisation_as_the_wall_passes_by_Berry_phases_µC_per_cm2": 137.0}, "band_edges": {"about": "On the k-mesh, with the potentials lined up in the middles of the domains.", "r²SCAN+rVV10": {"gap_of_a_single_domain_eV": 1.241, "gap_of_the_cell_with_walls_eV": 1.238, "shifts_of_its_valence_and_conduction_edges_eV": [0.01, 0.01]}, "HSE06": {"gap_of_a_single_domain_eV": 2.5, "gap_of_the_cell_with_walls_eV": 2.5, "shifts_of_its_valence_and_conduction_edges_eV": [0.01, 0.01]}}, "structure_in_r²SCAN+rVV10": {"about": "The atoms within 5.5 Å of the plane where the domains were joined, in Å.", "cell": [[4.947, 0.0, 0.0], [0.0, 5.811, 0.0], [0.0, 2.905, 25.265]], "atoms": ["Zn -0.274 1.843 -4.217", "Zn 2.200 3.776 -4.217", "O 0.200 3.780 -4.215", "O 2.674 1.840 -4.215", "Zn -0.270 4.748 -2.535", "Zn 2.204 0.871 -2.535", "O 0.201 0.873 -2.540", "O 2.675 4.746 -2.540", "Zn -0.233 1.854 -0.873", "Zn 2.240 3.766 -0.873", "O 0.178 3.780 -0.863", "O 2.652 1.840 -0.863", "Zn 0.226 4.759 0.880", "Zn 2.699 0.860 0.880", "O -0.186 0.874 0.870", "O 2.288 4.745 0.870", "Zn 0.262 1.843 2.542", "Zn 2.736 3.776 2.542", "O -0.209 3.778 2.547", "O 2.265 1.841 2.547", "Zn 0.266 4.748 4.225", "Zn 2.740 0.871 4.225", "O -0.208 0.874 4.222", "O 2.266 4.745 4.222"]}, "run_times": ["r²SCAN+rVV10 relaxation of the unit cell in our DFT code, with starts or steps proposed by the learned potential PET-MAD, and its Berry phases, 2 runs (4 atoms): 22 to 23 s each on 8 vCPUs (AMD EPYC).", "r²SCAN+rVV10 relaxations and elastic bands of a clean wall in our DFT code, with starts or steps proposed by the learned potential PET-MAD (60 atoms): 587 s on 8 vCPUs (AMD EPYC).", "r²SCAN+rVV10 single points in our DFT code, with a search for lower electronic states (60 atoms): 67 s on 8 vCPUs (AMD EPYC).", "LDA relaxation of the unit cell in our DFT code, with starts or steps proposed by the learned potential PET-MAD, and its Berry phases, 2 runs (4 atoms): 22 to 38 s each on 8 vCPUs (AMD EPYC).", "LDA single points in our DFT code, with a search for lower electronic states (60 atoms): 46 s on 8 vCPUs (AMD EPYC).", "HSE06 relaxation of the unit cell in our DFT code, with starts or steps proposed by the learned potential PET-MAD, 2 runs (4 atoms): 25 to 32 s each on 8 vCPUs (AMD EPYC).", "HSE06 single points in our DFT code, with a search for lower electronic states (60 atoms): 29 s on one H200.", "r²SCAN relaxation of the unit cell in our DFT code, with starts or steps proposed by the learned potential PET-MAD, and its Berry phases, 2 runs (4 atoms): 23 to 30 s each on 8 vCPUs (AMD EPYC).", "r²SCAN relaxations and elastic bands of a clean wall in our DFT code, with starts or steps proposed by the learned potential PET-MAD (60 atoms): 393 s on 8 vCPUs (AMD EPYC).", "r²SCAN single points in our DFT code, with a search for lower electronic states (60 atoms): 60 s on 8 vCPUs (AMD EPYC).", "PBEsol relaxation of the unit cell in our DFT code, with starts or steps proposed by the learned potential PET-MAD, and its Berry phases, 2 runs (4 atoms): 19 to 24 s each on 8 vCPUs (AMD EPYC).", "PBEsol relaxations and elastic bands of a clean wall in our DFT code, with starts or steps proposed by the learned potential PET-MAD (60 atoms): 453 s on 8 vCPUs (AMD EPYC).", "PBEsol single points in our DFT code, with a search for lower electronic states (60 atoms): 47 s on 8 vCPUs (AMD EPYC)."]}